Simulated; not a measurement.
{"formula": "BiCdVO5", "space_group": "Pna2_1", "property": "refractive index and optical absorption", "method": {"name": "r²SCAN by independent particles, moved to HSE06's gap, without excitons, local fields, phonons or spin–orbit coupling", "program": "dft", "known_error": "In our tests on 54 crystals with direct gaps over 1.2 eV, it missed the refractive index measured below the gap by 3% on average, while Abbe numbers were about a quarter too high, and absorption near the edge was often only half the measured."}, "notes": ["If p, d or f levels of Bi form a band edge, spin–orbit coupling mixes them, which can brighten a weak or forbidden transition, though not one that parity forbids, and can shrink the spread between polarisations.", "The onsets share the error of HSE06's gap. In our tests on 25 oxides of early transition metals to which it gave 2 to 4 eV, HSE06 missed the measured gap, mostly an edge of absorption, by 0.4 eV on average, and was usually too wide.", "The remaining notes are on the crystal's structure and ground state.", "With spin–orbit coupling a gap in r²SCAN is usually too narrow, so it needn't be nearer the real one than the gap without."], "caution": "Some of these results are doubtful; see the notes after them.", "values": {"refractive_index_at_long_wavelengths": 2.17, "electronic_permittivity": 4.69, "refractive_index_at_589_nm": 2.24, "refractive_index_at_589_nm_by_polarisation": {"along a": 2.25, "along b": 2.24, "along c": 2.23}, "birefringence_at_long_wavelengths": 0.018, "birefringence_at_589_nm": 0.016, "abbe_number": 21, "onset_of_direct_absorption_at_1_per_μm_eV": 3.99, "onset_above_band_gap_eV": 0.06, "onset_of_direct_absorption_at_10_per_μm_eV": 4.4, "direct_absorption_at_589_nm_per_μm": 0, "efficiency_of_an_ideal_solar_cell_0.5_μm_thick_by_direct_absorption_percent": 0.0}, "structure": {"cell": {"a": 14.247, "b": 5.506, "c": 11.712}, "sites": [["Bi", "4a", 0.0861, 0.2465, 0], ["Bi", "4a", 0.1994, 0.7766, 0.1505], ["Cd", "4a", 0.0443, 0.2665, 0.6428], ["Cd", "4a", 0.0878, 0.2899, 0.3009], ["V", "4a", 0.153, 0.8016, 0.4653], ["V", "4a", 0.1565, 0.7745, 0.8155], ["O", "4a", 0.0644, 0.5713, 0.8057], ["O", "4a", 0.0785, 0.0192, 0.1515], ["O", "4a", 0.0869, 0.0664, 0.4642], ["O", "4a", 0.087, 0.5202, 0.1322], ["O", "4a", 0.0932, 0.6018, 0.5459], ["O", "4a", 0.1374, 0.0336, 0.7392], ["O", "4a", 0.1562, 0.6711, 0.3315], ["O", "4a", 0.1639, 0.8675, 0.9564], ["O", "4a", 0.236, 0.3472, 0.0188], ["O", "4a", 0.2412, 0.1401, 0.2763]], "relaxed_in": "r²SCAN", "starting_structure": "a measured one from the Crystallography Open Database"}, "ground_state": {"method": "r²SCAN", "program": "dft", "energy_above_hull_meV_per_atom": 0, "magnetic_order": "none"}, "notes_on_the_results": {"notes": ["Every transition is moved up by 0.94 eV, which makes the least direct gap 3.93 eV, as in HSE06. That is also its band gap.", "The transition across r²SCAN's least direct gap, at Γ, is forbidden or nearly so: its Kane energy 2|p|²/m is under 0.01 eV. The first transition at that point whose mean Kane energy is 1 eV or more lies 0.07 eV higher.", "Some polarisation reaches 1 per μm at 3.98 eV, and at 4.16 eV all of them do, a spread of 0.19 eV. By axis, it is first reached at 4.16 eV along a, 4.15 eV along b and 3.98 eV along c.", "Up to 11 eV, the mean ε₂, smoothed by 0.1 eV, has peaks of 4.9 at 5.5 eV and 7.1 at 7.3 eV.", "Spin–orbit coupling, which is left out, narrows the least direct gap by 0.20 eV, and may move the onsets by as much.", "The remaining notes are on the crystal's structure and ground state.", "The ground state's band edges weren't searched for again with spin–orbit coupling, so its gap with that may be too wide.", "Without spin–orbit coupling, a wide gap in r²SCAN of an oxide of Bi is typically within about 10% of the measured edge of absorption."]}, "run_times": {"this_property": ["HSE06 single point with band energies (64 atoms, 6 k-points, bands at 6 k-points): 2.2 min on 32 vCPUs (Intel Xeon).", "r²SCAN single point with independent-particle optics (64 atoms, 20 k-points, 546 bands, k·p interpolation between the k-points): 5.9 min on 16 vCPUs (Intel Xeon).", "r²SCAN single point with independent-particle optics (64 atoms, 20 k-points, 1 k-point for the optics, 140 empty bands): 3.3 min on 16 vCPUs (Intel Xeon).", "Together these used 3.6 vCPU-hours."]}}